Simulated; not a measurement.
{"material": "amorphous Ta₂O₅", "defect": "La in place of Ta", "method": "These results are calculated by density functional theory, in the hybrid HSE06 unless a key names another functional. The film is modelled by 6 periodic cells, with no surface, which were chosen from 8 for a low energy and a wide gap. First the learned potential PET-MAD-S 1.6 quenched them from the melt at about 70 K/ps, with springs to keep hot anions from pairing. r²SCAN then aged each by keeping whichever of over 100 local disturbances lowered it, and r²SCAN+rVV10 relaxed it to zero stress. Plain r²SCAN then relaxed its atoms once more. Each site is a random Ta atom of a cell. The film only relaxes about the defect, and isn't melted or annealed with it, so an impurity that was there during growth may be bonded otherwise. Our plane-wave PAW DFT code relaxed each charge at fixed volume and spin, first in r²SCAN (500 eV) from distorted starts and from the neighbouring charges' structures, and then in HSE06 (450 eV) from the best of those, at Γ. Spin–orbit coupling and zero-point motion are left out. Charged cells have Kumagai and Oba's correction, and vertical levels that of Gake et al., both in our own code, with the film's dielectric constants from perturbation theory in r²SCAN, at Γ in one to three of its cells.", "known_error": "In our tests, mostly on vacancies, H and main-group guests in oxides and nitrides, a site's thermodynamic level in HSE06 moved by 0.05 eV in VASP at the same structures (root mean square), by 0.2 in a cell four times as large, and by 0.2 with 60% more starts, which moved a mean of six sites by 0.1. Most hardly moved, and a few by 1 eV or more. Those starts moved HSE06's vertical levels by 0.4 eV, and formation energies in both HSE06 and r²SCAN by 0.2, apart from two sites in Si₃N₄. Where we compared them, HSE06's gaps of such cells lay from about 1.5 eV under measured ones (SiO₂ and AlN) to about 1 over (Nb₂O₅), so whether a level near an edge is in a real film's gap isn't settled.", "check_against_measurements": "In HSE06, eleven vertical levels in amorphous oxides were 0.9 eV from measured absorption, photoemission and detrapping energies (root mean square), which misses our bar of 0.6, though an absorption also has the attraction that these leave out. The error in a change was 1.2 eV, against 2.1 for predicting none. HSE06's thermodynamic levels in two silicate glasses failed against redox potentials in melts: under 80% of pairs were in order, and changes were worse than predicting none. A melt compensates each charge and these cells don't, and the errors follow the defect's charge, by about 1 eV for each unit.", "definitions": "A level is the Fermi level at which two relaxed charges are equal in energy, whatever barrier lies between them. A vertical level keeps the atoms of its first charge, and has no attraction between electron and hole. Each method's edges are its own highest filled and lowest empty levels of the same cell with nothing added. They can be tail states, and they and the film's own traps can lie on the miscoordinated atoms that a fast quench leaves. U is the level at which a charge gains an electron less that at which it loses one. It is given only at sites where every carrier is on or beside the defect, and the spin on the La changes in both steps with no bond between anions made or broken, so its mean needn't be the difference of the mean levels. A carrier counts as spread if under about half of it lies in a sphere of 15 atoms' volume. So small a cell can't hold a shallow, hydrogen-like state. A state with no unpaired electron is spin-restricted. Each method has its own state of each charge, which is the lowest that it found, except that one with a spread carrier has to be 0.7 eV lower to count, and one with a carrier trapped elsewhere 0.5 eV. Charges that weren't tried can be lower, as the film itself can trap further carriers. A bond is any contact within 0.45 Å of the covalent radii's sum that no third atom bridges at over 80°. Formation energies have the Fermi level at the method's own valence edge, and exchange atoms with double hcp La and bcc Ta. They leave out what the glass itself gained, where undoing the defect shows a gain. If the La held all the change, its formal valence would be the charge plus 5. An atom's spin or share is that in its Voronoi cell.", "charges_tried": ["0", "−1", "−2"], "site": "5 of 6", "place_angstrom": [10.26, 9.18, 2.29], "bonds_of_the_Ta_that_was_there_in_r2scan": "O at 1.91, O at 1.95, O at 1.97, O at 2.00, O at 2.06, O at 2.08 Å", "the_host_cells_atoms_by_number_of_bonds_in_r2scan": {"O": {"2": 46, "3": 28, "4": 1}, "Ta": {"5": 4, "6": 22, "7": 4}}, "structure_before_relaxing_made_from_the_r2scan_host": {"lattice_angstrom": [[11.188, -0.169, 0.145], [-0.169, 11.082, -0.002], [0.145, -0.003, 11.201]], "positions_angstrom": {"O1": [6.1, 0.51, 3.44], "O2": [3.11, 2.19, 7.35], "O3": [4.38, 4.87, 0.02], "O4": [6.13, 5.09, 5.58], "O5": [0.82, 10.47, 2.0], "O6": [4.6, 9.61, 4.82], "O7": [9.09, 10.78, 1.97], "O8": [0.57, 0.98, 8.39], "O9": [0.73, 4.13, 7.54], "O10": [9.71, 7.68, 3.4], "O11": [3.5, 2.63, 1.59], "O12": [9.59, 8.35, 9.29], "O13": [4.01, 9.97, 1.25], "O14": [8.76, 10.92, 9.41], "O15": [4.6, 9.09, 10.07], "O16": [3.33, 5.51, 2.93], "O17": [3.1, 0.1, 9.02], "O18": [5.71, 1.5, 1.23], "O19": [4.59, 2.23, 10.13], "O20": [6.05, 4.83, 8.09], "O21": [6.39, 0.8, 9.21], "O22": [9.71, 0.14, 6.88], "O23": [9.81, 6.3, 5.38], "O24": [10.11, 3.0, 6.06], "O25": [3.86, 6.84, 5.2], "O26": [0.37, 4.98, 4.87], "O27": [10.15, 3.55, 3.37], "O28": [6.95, 10.17, 12.5], "O29": [2.79, 3.98, 9.33], "O30": [-0.03, 6.55, 7.56], "O31": [8.14, 2.35, 8.05], "O32": [9.14, 8.61, 0.85], "O33": [0.93, 9.66, 8.52], "O34": [7.57, 3.11, 5.21], "O35": [7.09, 9.66, 7.77], "O36": [0.01, 6.6, 10.35], "O37": [0.49, 1.55, 3.14], "O38": [0.89, 6.17, 2.88], "O39": [8.79, 1.08, 3.94], "O40": [1.52, 7.44, 5.15], "O41": [5.89, 5.18, 2.36], "O42": [2.36, 9.25, 3.44], "O43": [8.45, 7.59, 7.0], "O44": [1.82, 1.86, 10.88], "O45": [2.09, 7.64, 9.39], "O46": [1.74, 10.23, 5.74], "O47": [2.69, 7.3, 1.06], "O48": [7.92, 6.28, 9.79], "O49": [4.79, 10.83, 7.16], "O50": [7.19, 0.45, 6.14], "O51": [6.9, 3.79, 10.48], "O52": [0.43, 8.21, 1.3], "O53": [1.65, 4.66, 0.56], "O54": [2.71, 4.32, 5.5], "O55": [5.72, 6.98, 11.16], "O56": [10.16, 5.57, 1.59], "O57": [7.99, 1.14, 0.3], "O58": [3.09, 0.8, 3.71], "O59": [7.5, 2.82, 2.52], "O60": [0.53, 1.07, 5.44], "O61": [8.24, 5.35, 3.58], "O62": [7.25, 9.03, 10.39], "O63": [5.06, 3.07, 3.88], "O64": [3.33, 8.65, 7.23], "O65": [7.87, 9.23, 5.02], "O66": [10.68, -0.37, -0.19], "O67": [5.18, 7.85, 2.11], "O68": [5.91, 7.12, 8.54], "O69": [3.61, 5.64, 7.52], "O70": [5.64, 2.48, 7.24], "O71": [10.62, 9.77, 4.23], "O72": [2.04, 9.85, 10.88], "O73": [10.64, 8.9, 6.71], "O74": [8.71, 4.79, 7.34], "O75": [5.92, 7.94, 6.22], "Ta76": [8.67, 10.23, 11.2], "Ta77": [4.54, 1.67, 2.87], "Ta78": [6.48, 2.0, 10.72], "Ta79": [6.83, 4.14, 3.71], "Ta80": [2.9, 3.38, -0.1], "Ta81": [3.0, 8.69, 5.35], "Ta82": [2.57, 3.99, 7.44], "Ta83": [1.21, 0.3, 10.06], "Ta84": [7.77, 7.99, 8.67], "Ta85": [10.18, 5.46, 3.55], "Ta86": [0.65, 6.26, 0.85], "Ta87": [8.11, 0.46, 7.83], "Ta88": [3.06, 9.19, 9.05], "Ta89": [5.53, 8.94, 0.55], "Ta90": [11.35, 10.69, 7.07], "Ta91": [5.21, 6.3, 6.72], "Ta92": [6.24, 5.57, 9.9], "Ta93": [4.51, 6.12, 1.58], "Ta94": [7.18, 3.6, 6.96], "Ta95": [4.57, 1.22, 8.19], "Ta96": [10.3, 2.02, 4.45], "Ta97": [7.61, 0.88, 2.38], "Ta98": [10.47, 4.8, 6.7], "Ta99": [0.14, 7.77, 8.89], "Ta100": [9.44, 8.26, 5.37], "Ta101": [1.36, 0.01, 3.9], "Ta102": [2.2, 5.79, 4.43], "Ta103": [6.16, 9.85, 5.91], "Ta104": [2.3, 9.15, 1.49], "La105": [10.26, 9.18, 2.29]}}, "gap_in_hse06_ev": 4.89, "gap_in_r2scan_ev": 3.77, "levels": [{"charges": "0/−1", "above_valence_edge_in_hse06_ev": 1.76, "below_conduction_edge_in_hse06_ev": 3.12, "above_valence_edge_in_r2scan_ev": 0.88, "notes_on_hse06": ["Here the spin changes on the atoms beside the La, and hardly on the La itself."]}, {"charges": "−1/−2", "above_valence_edge_in_hse06_ev": 1.13, "below_conduction_edge_in_hse06_ev": 3.76, "above_valence_edge_in_r2scan_ev": 0.42, "notes_on_hse06": ["Here the spin changes on the atoms beside the La, and hardly on the La itself."]}, {"charges": "0/−2", "above_valence_edge_in_hse06_ev": 1.45, "below_conduction_edge_in_hse06_ev": 3.44, "above_valence_edge_in_r2scan_ev": 0.65}], "vertical_levels": [{"from_charge": "−1", "to_charge": "−2", "above_valence_edge_in_hse06_ev": 2.8, "below_conduction_edge_in_hse06_ev": 2.09}], "states_in_hse06": [{"charge": "0", "unpaired_electrons": 0, "carriers": "on or beside the defect", "lowest_of_the_charges_tried_at_fermi_levels": "below 1.45 eV", "formation_energy_in_r2scan_ev": 3.23, "bonds_of_the_added_La": "O at 2.22, O at 2.31, O at 2.38, O at 2.40, O at 2.51, O at 2.58, O at 3.11 Å", "new_bonds_between_anions": ["O7–O39 at 1.47 Å"], "other_minima": [{"uncorrected_energy_over_this_in_hse06_ev": 0.08, "unpaired_electrons": 0}, {"uncorrected_energy_over_this_in_hse06_ev": 0.72, "unpaired_electrons": 2, "carriers": "some trapped elsewhere in the film"}], "unpaired_electrons_tried_in_either_method": [0, 2], "starts": {"HSE06": 3, "r²SCAN": 18}, "largest_force_ev_per_angstrom": 0.03, "relaxed_positions_of_atoms_that_moved_over_0.15_angstrom": {"O1": [6.04, 0.68, 3.28], "O5": [0.96, 10.64, 2.11], "O6": [4.67, 9.53, 4.69], "O7": [9.2, 11.67, 2.25], "O8": [0.49, 0.83, 8.24], "O9": [0.84, 4.09, 7.76], "O10": [10.08, 7.36, 4.01], "O12": [9.47, 8.19, 9.23], "O14": [8.9, 10.75, 9.09], "O17": [3.06, 0.01, 8.88], "O18": [5.75, 1.75, 1.1], "O19": [4.57, 2.08, 10.03], "O21": [6.39, 0.66, 9.09], "O22": [9.77, 0.36, 6.55], "O23": [9.44, 5.68, 5.61], "O24": [10.27, 2.85, 6.18], "O26": [0.43, 5.09, 5.13], "O27": [10.09, 3.33, 3.74], "O28": [6.98, 10.33, 12.37], "O29": [3.18, 4.07, 9.29], "O31": [8.07, 2.19, 8.02], "O32": [9.09, 9.01, 0.67], "O33": [0.8, 9.53, 8.44], "O35": [7.19, 9.57, 7.61], "O36": [-0.1, 6.59, 10.47], "O37": [0.71, 1.76, 3.37], "O38": [0.94, 5.77, 2.92], "O39": [8.85, 0.71, 3.62], "O40": [1.61, 7.44, 5.0], "O41": [5.95, 5.38, 2.46], "O43": [8.11, 7.11, 7.16], "O44": [1.79, 1.96, 10.62], "O47": [2.81, 7.39, 1.19], "O48": [7.69, 6.32, 9.95], "O49": [4.87, 10.79, 6.98], "O50": [7.3, 0.32, 5.88], "O51": [6.8, 3.79, 10.25], "O52": [0.5, 8.14, 1.45], "O53": [1.63, 4.72, 0.42], "O55": [5.56, 7.08, 11.15], "O56": [10.15, 5.49, 1.76], "O57": [7.98, 1.24, 0.09], "O58": [3.29, 0.99, 3.89], "O59": [7.54, 2.96, 2.56], "O60": [0.93, 1.21, 5.67], "O62": [7.11, 9.15, 10.27], "O63": [5.08, 3.25, 3.78], "O65": [7.89, 8.87, 4.94], "O66": [10.56, -0.01, -0.24], "O67": [5.31, 7.99, 2.11], "O68": [5.72, 7.11, 8.6], "O71": [10.77, 10.5, 4.58], "O72": [1.89, 9.89, 10.84], "O73": [10.34, 8.83, 6.6], "O74": [8.77, 4.49, 7.74], "Ta76": [8.59, 10.4, 10.93], "Ta77": [4.53, 1.85, 2.82], "Ta78": [6.42, 2.02, 10.48], "Ta79": [6.86, 4.33, 3.8], "Ta83": [1.13, 0.35, 9.94], "Ta84": [7.64, 7.92, 8.78], "Ta85": [10.25, 5.19, 3.76], "Ta86": [0.56, 6.26, 0.99], "Ta87": [8.15, 0.38, 7.6], "Ta90": [11.33, 10.55, 6.88], "Ta92": [6.01, 5.59, 9.92], "Ta95": [4.58, 1.09, 8.1], "Ta96": [10.49, 1.64, 4.73], "Ta97": [7.45, 1.17, 2.13], "Ta98": [10.46, 4.56, 6.93], "Ta100": [9.18, 7.71, 5.67], "Ta101": [1.61, 0.09, 3.96], "Ta103": [6.2, 9.74, 5.79], "La105": [9.99, 9.25, 2.68]}}, {"charge": "−1", "unpaired_electrons": 1, "carriers": "on or beside the defect", "formation_energy_in_r2scan_ev": 4.11, "correction_included_in_hse06_ev": -0.05, "bonds_of_the_added_La": "O at 2.30, O at 2.32, O at 2.35, O at 2.38, O at 2.42, O at 2.48, O at 3.16 Å", "atoms_with_most_spin": [{"atom": "O32", "spin": 0.89, "from_the_added_atom_angstrom": 2.4, "bonds": "Ta at 2.03, La at 2.42 Å"}], "unpaired_electrons_tried_in_either_method": [1], "starts": {"HSE06": 3, "r²SCAN": 12}, "largest_force_ev_per_angstrom": 0.038, "relaxed_positions_of_atoms_that_moved_over_0.15_angstrom": {"O1": [6.14, 0.64, 3.33], "O5": [1.0, 10.65, 2.05], "O6": [4.7, 9.53, 4.71], "O7": [9.04, 11.17, 1.58], "O8": [0.5, 0.81, 8.22], "O9": [0.75, 4.09, 7.71], "O10": [10.05, 7.44, 4.0], "O14": [8.83, 10.98, 9.22], "O17": [3.07, 0.0, 8.9], "O18": [5.75, 1.65, 1.15], "O19": [4.48, 2.14, 10.06], "O22": [9.76, 0.29, 6.56], "O23": [9.39, 5.77, 5.59], "O26": [0.39, 5.17, 5.12], "O27": [10.15, 3.48, 3.67], "O29": [2.94, 4.05, 9.34], "O31": [8.03, 2.23, 7.94], "O32": [8.93, 8.64, 0.64], "O33": [0.89, 9.53, 8.41], "O35": [7.21, 9.62, 7.68], "O37": [0.57, 1.66, 3.21], "O38": [0.95, 5.94, 2.95], "O39": [8.85, 1.0, 3.79], "O43": [8.18, 7.2, 7.19], "O44": [1.72, 1.86, 10.69], "O46": [1.91, 10.24, 5.81], "O48": [7.73, 6.33, 9.96], "O49": [4.83, 10.79, 7.01], "O50": [7.22, 0.36, 5.94], "O51": [6.8, 3.81, 10.33], "O56": [10.19, 5.57, 1.75], "O57": [7.86, 1.22, 0.02], "O58": [3.31, 0.94, 3.86], "O59": [7.59, 2.95, 2.45], "O60": [0.81, 1.23, 5.54], "O61": [8.28, 5.46, 3.46], "O62": [7.17, 9.18, 10.34], "O63": [5.13, 3.22, 3.79], "O65": [7.91, 8.97, 4.99], "O66": [10.67, -0.52, -0.34], "O68": [5.76, 7.12, 8.61], "O71": [10.93, 10.16, 4.63], "O73": [10.41, 8.81, 6.7], "O74": [8.69, 4.55, 7.7], "Ta76": [8.65, 10.44, 11.02], "Ta78": [6.35, 2.04, 10.56], "Ta83": [1.19, 0.24, 9.87], "Ta84": [7.66, 7.96, 8.83], "Ta85": [10.25, 5.37, 3.74], "Ta87": [8.19, 0.42, 7.61], "Ta90": [11.36, 10.54, 6.81], "Ta92": [6.04, 5.6, 9.93], "Ta96": [10.35, 1.81, 4.59], "Ta97": [7.61, 1.05, 2.22], "Ta98": [10.39, 4.61, 6.9], "Ta100": [9.2, 7.79, 5.69], "Ta101": [1.56, 0.15, 3.92], "La105": [10.02, 9.37, 2.67]}}, {"charge": "−2", "unpaired_electrons": 0, "lowest_of_the_charges_tried_at_fermi_levels": "above 1.45 eV", "formation_energy_in_r2scan_ev": 4.53, "correction_included_in_hse06_ev": 0.04, "bonds_of_the_added_La": "O at 2.27, O at 2.32, O at 2.33, O at 2.37, O at 2.37, O at 2.51, O at 3.17 Å", "unpaired_electrons_tried_in_either_method": [0], "starts": {"HSE06": 2, "r²SCAN": 8}, "largest_force_ev_per_angstrom": 0.012, "relaxed_positions_of_atoms_that_moved_over_0.15_angstrom": {"O1": [6.12, 0.65, 3.34], "O5": [0.96, 10.63, 2.05], "O7": [8.98, 11.12, 1.7], "O8": [0.53, 0.82, 8.19], "O9": [0.78, 4.1, 7.75], "O10": [10.07, 7.4, 4.05], "O12": [9.49, 8.22, 9.24], "O14": [8.8, 10.86, 9.25], "O17": [3.08, 0.01, 8.9], "O18": [5.75, 1.72, 1.19], "O22": [9.75, 0.29, 6.59], "O23": [9.41, 5.74, 5.63], "O24": [10.17, 2.9, 6.19], "O26": [0.41, 5.15, 5.15], "O27": [10.15, 3.46, 3.71], "O28": [6.86, 10.32, 12.39], "O29": [3.05, 4.1, 9.34], "O31": [8.05, 2.22, 8.01], "O32": [9.03, 8.76, 0.64], "O33": [0.85, 9.53, 8.43], "O35": [7.2, 9.6, 7.67], "O38": [0.96, 5.89, 2.96], "O41": [5.93, 5.35, 2.45], "O43": [8.13, 7.17, 7.19], "O44": [1.77, 1.92, 10.65], "O46": [1.88, 10.22, 5.79], "O48": [7.71, 6.33, 9.98], "O50": [7.23, 0.37, 6.0], "O51": [6.8, 3.82, 10.31], "O55": [5.56, 7.06, 11.18], "O56": [10.2, 5.54, 1.77], "O57": [7.91, 1.32, 0.09], "O58": [3.27, 0.95, 3.86], "O59": [7.59, 2.98, 2.51], "O60": [0.82, 1.22, 5.56], "O62": [7.09, 9.14, 10.32], "O63": [5.12, 3.23, 3.82], "O65": [7.9, 8.94, 4.99], "O66": [10.66, -0.23, -0.33], "O68": [5.75, 7.12, 8.62], "O71": [10.89, 10.19, 4.63], "O73": [10.38, 8.8, 6.7], "O74": [8.73, 4.54, 7.76], "Ta79": [6.92, 4.28, 3.73], "Ta83": [1.17, 0.3, 9.88], "Ta84": [7.64, 7.96, 8.84], "Ta85": [10.27, 5.35, 3.77], "Ta87": [8.2, 0.39, 7.69], "Ta90": [11.35, 10.54, 6.82], "Ta92": [6.03, 5.59, 9.94], "Ta96": [10.34, 1.78, 4.63], "Ta97": [7.6, 1.09, 2.23], "Ta98": [10.41, 4.59, 6.93], "Ta100": [9.18, 7.77, 5.72], "Ta101": [1.52, 0.13, 3.91], "La105": [9.99, 9.26, 2.64]}}]}